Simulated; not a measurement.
{"formula": "LaFe3Al2", "space_group": "P6/mmm", "property": "altermagnetism and spin splitting", "method": {"name": "r²SCAN", "program": "dft", "known_error": "Its classing of a given order agreed with a second analysis for all 137 antiferromagnets in our tests, so it is as sure as the calculated order and structure."}, "notes": ["The remaining notes are on the crystal's structure and ground state.", "r²SCAN puts the magnetic metals Cr, Fe and Co too low in energy beside many of their compounds, so one that has been made can seem unstable, most of all where that element is among its competing phases.", "r²SCAN can give a metal moments that are too large, or that the real one lacks, and can choose the wrong order."], "values": {"is_altermagnet": false, "largest_spin_moment_within_a_sphere_μB": 2.65}, "structure": {"cell": {"a": 5.287, "c": 4.162}, "sites": [["La", "1a", 0, 0, 0], ["Fe", "3g", 0.5, 0, 0.5], ["Al", "2c", "1/3", "2/3", 0]], "relaxed_in": "r²SCAN", "starting_structure": "a calculated one from the Alexandria database"}, "ground_state": {"method": "r²SCAN", "program": "dft", "energy_above_hull_meV_per_atom": 142, "magnetic_order": "antiferromagnetic"}, "notes_on_the_results": {"notes": ["In the calculated order, spins are parallel out to 2.64 Å, and opposed in all of the Fe–Fe pairs at 4.16 Å and in none at 4.58 Å. The real crystal's pattern can be another.", "It isn't an altermagnet, since a translation takes one spin's atoms to the other's, which makes the two spins' bands the same at every k-point. None of the orders that were searched is one."]}}